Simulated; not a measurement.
{"step": "Si3H8* → SiH3SiH2SiH2* + H*", "covered_by": "CH3O*, 12 in the cell, or 7.9 a nm²", "face": "TaSi₂(10-12)", "about": "Part of a network of reactions for the thermal atomic layer deposition of TaSi2 on itself. The slab was cut from the crystal at rev-vdW-DF2's lattice (a = 4.800, c = 6.586 Å), and is 7.6 Å thick, with its lowest 52% of atoms held and Si outermost. In rev-vdW-DF2 it had the lowest surface energy of 24 endings of 6 low-index faces that aren't polar, each in its smallest cell, at chemical potentials midway between those of the film's equilibria with its two neighbouring solids. In rev-vdW-DF2's tests of this slab with Cl, CO and an adatom, a finer k-mesh than the energies' moved an energy of adsorption by up to 0.009 eV (0.6%), a wider cell (where the site was the same) by 0.01 eV (0.7%), and more held layers by 0.06 eV (3.8%), where the percentages are of those energies' mean size.", "method": "Plane-wave PAW DFT in our DFT code. rev-vdW-DF2 made the structures and vibrations, from starts that learned potentials proposed, and r²SCAN+rVV10, optB88-vdW and RPBE are single points on those structures. optB88-vdW is close kin to rev-vdW-DF2, so their agreement shows little. RPBE has no dispersion, so it binds large fragments too weakly, to the slab and to each other. A star marks what is adsorbed. Energies are electronic, with no zero-point energy unless they say so. PET-MAD ran with D3 dispersion. The slab is Ta27Si60, with its lowest 45 atoms held, in a cell of 1.53 nm² by 27.5 Å, with a dipole correction. Its k-mesh is 2×2 shifted for structures and 3×3 shifted for energies, which are extrapolated from a Gaussian smearing of 0.2 eV. Each energy had a search for lower electronic states. rev-vdW-DF2's also tested for a magnet, and the other methods have spin only where it found one. In a bond or a structure the slab's atoms are marked (s) and the layer's (l), and z is from the slab's highest atom under the layer alone. Atoms count as bonded within 1.22 times the sum of their covalent radii plus 0.1 Å, and hollows of different stacking aren't told apart. Wavenumbers are with the slab held still, so by the reduced mass the stretch of a bond to one of its atoms is too low, by up to about half where that atom is much the lighter. The layer is held still too, so the stretch of a heavy atom's bond to one of its light atoms can be several times too low. The layer's copies are spectators, and whatever the equation names is added to them. Every structure has that same count, which stay whole on the slab but are arranged anew, and its energy is taken against the layer alone, as its own search arranged it, which needn't be the lowest way. What is added can squeeze the spectators into the rest of a small cell, which can cost more than on a wide face at this coverage. Only a metal atom that is added, bare or in a complex, may bond to spectators, and not if one of its ligands is their like. Any other bond to one counts as another species, and so as another step. Whether such a layer would form, or last at a process's temperature, isn't tested here. Each reactant and product is at its lowest found, in a cell of its own with the whole layer. But Si3H8* was sought by landing the free molecule, so a lower form may lie behind a barrier. A path may pass through such a form, and the values still count from the given one.", "the_layer_alone_in_rev-vdW-DF2": {"copies_by_their_bonds": {"O to 1 Si and 1 Ta": 7, "O to 1 Si": 5}, "it_rebuilds_the_face": "It moves atoms of the slab by up to about 1.5 Å."}, "search": "The learned potential PET-MAD began 18 scans and 40 guesses with the bonds half made, tried tops in 80 further arrangements of the spectators, and refined the lowest. DFT tried 2 of its lowest paths, and a lower one may exist. Moves between sites, of the spectators too, are taken to be faster than the step.", "known_errors": ["Against 15 barriers of small molecules on Ru, Rh, Ir and NiAl, derived from measurements (three are those of functionals that match molecular beams, one of them RPBE), the mean absolute error was 0.41 eV (46% of the mean size) in rev-vdW-DF2, 0.50 (55%) in r²SCAN+rVV10, 0.35 (39%) in optB88-vdW and 0.16 (18%) in RPBE. On average rev-vdW-DF2 put the 7 from the gas 0.56 eV (77%) too low, the 5 splittings on the surface 0.29 eV (31%) too low and the 3 recombinations 0.28 eV (22%) too high. In rev-vdW-DF2, 29 differences between them of over 0.2 eV (0.87 on average) were 58% off, and 86% had the right sign. So rev-vdW-DF2 missed our pass mark (0.2 eV and 25%, with differences under 50% off and 85% right in sign). RPBE met it. Trends between faces are barely tested. No measured case had a halogen, a precursor or a large ligand, or was on Mo or a silicide.", "That check is of clean faces. Among spectators only two values were checked, water's binding among O on Ru and CO's barrier to burning among O on Rh (with 0.44 of a layer, against the measured 0.5), and the mean absolute error was 0.18 eV (20% of the mean size) in rev-vdW-DF2, 0.33 (37%) in r²SCAN+rVV10, 0.18 (21%) in optB88-vdW and 0.27 (30%) in RPBE. These are too few for a pass.", "A lower arrangement may exist. A fragment that is no step's reactant has seldom had such a start.", "Of 161 random states and tops on covered faces, a search twice as long from another seed found one lower by over 0.1 eV for 29 (18%), by 1.12 eV at most, and only a higher one for 25. It found one for 1 of the 2 that had none.", "In 14 random cases with no spin in the narrower cells, VASP's r²SCAN+rVV10 gave the saddles' heights over their two ends within 0.008 eV of this program's on average (1.0% of their mean size), and 0.04 eV at worst."], "outcome": "The top is a saddle that was converged on DFT's forces, with a negative curvature along its mode. DFT relaxations from its two sides gave the structures before and after it. Those could stop at 0.05 eV/Å, so either may be a shelf and no true minimum.", "top_above_the_free_molecule_eV": {"covered": {"r²SCAN+rVV10": -0.57, "optB88-vdW": -0.03, "RPBE": 1.84, "signs": "differ, but only by RPBE's"}}, "top_above_the_products_eV": {"covered": {"r²SCAN+rVV10": 0.3, "optB88-vdW": 0.71, "RPBE": 1.1}}, "entrance": {"about": "A rough estimate of what it costs to get through the layer. PET-MAD pressed the molecule through the layer onto the slab and lifted it off in several ways, and DFT relaxed only the highest point of the lowest one or two, with the height of its centre held and springs that keep its bonds from stretching far, which can raise it. A point whose layer then moved by over 0.8 Å is passed over, so the easiest way in may be lower. It lay 2.8 Å from the slab. That is no saddle, it includes any rearranging of the layer, and the factor has no entropy. In rev-vdW-DF2 it takes 0.5 eV/Å to hold it there, so it's on a steep slope, and the top lies elsewhere. The layer moved by up to 0.8 Å in that relaxation, so a point further in may lie higher.", "above_the_free_molecule_eV": {"rev-vdW-DF2": 2.13, "r²SCAN+rVV10": 2.11, "optB88-vdW": 2.0, "RPBE": 3.65, "range": "1.65 eV, 67% of their mean size (0.13 eV without RPBE)", "signs": "agree"}, "°C": [200, 300, 400], "log10_Boltzmann_factor": {"rev-vdW-DF2": [-22.7, -18.7, -15.9], "r²SCAN+rVV10": [-22.4, -18.5, -15.8], "optB88-vdW": [-21.3, -17.6, -15.0], "RPBE": [-38.9, -32.1, -27.3], "range": [17.6, 14.5, 12.3], "range_without_RPBE": [1.4, 1.1, 0.9]}}, "rates": {"about": "By transition-state theory, at kT/h over the highest in free energy of the top and the two sides, with no tunnelling, diffusion or count of equivalent paths. Where two fragments meet, a constant is per site, and is to be multiplied by both coverages. The adsorbate's atoms vibrate harmonically on a rigid slab, with imaginary modes and those under 50 cm⁻¹ raised to that, which understates the entropy of what is loosely bound. They leave out the layer's own vibrations and the entropy of its arrangements. The reactants apart have no energy here, so no rise to them is counted.", "°C": [200, 300, 400], "backward": {"rev-vdW-DF2_zero_point_change_to_the_top_eV": -0.05, "rev-vdW-DF2_prefactor_over_the_top_at_300_°C_per_s": "2.8e+12", "log10_rate_constant_per_s": {"rev-vdW-DF2": [7.5, 8.4, 9.0], "r²SCAN+rVV10": [9.7, 10.2, 10.6], "optB88-vdW": [5.4, 6.6, 7.5], "RPBE": [1.2, 3.2, 4.6], "range": [8.5, 7.0, 6.0], "range_without_RPBE": [4.3, 3.6, 3.1]}}}, "in_rev-vdW-DF2": {"apart": {"H*": "H to 1 Si and 1 Ta", "SiH3SiH2SiH2*": "Si to 1 Si"}, "along_the_path": {"before": {"eV_against_the_top_on_the_structures_mesh": -0.06, "parting_Si1–H3_Å": 1.69, "bonded": "Si to 1 Si and 2 Ta; H to 1 Ta (×2)"}, "top": {"eV_against_the_top_on_the_structures_mesh": 0.0, "parting_Si1–H3_Å": 2.06, "bonded": "Si to 1 Si and 2 Ta; H to 1 Ta (×2)"}, "after": {"eV_against_the_top_on_the_structures_mesh": -0.14, "parting_Si1–H3_Å": 2.78, "bonded": "Si to 1 Si and 2 Ta; H to 1 Ta; H to 1 Si and 1 Ta"}}, "at_the_top": {"bonds_to_the_slab_Å": {"Si1–Si(s)": [2.48], "Si1–Ta(s)": [2.61, 2.74], "H2–Ta(s)": [1.89], "H3–Ta(s)": [1.84]}, "own_bonds_Å": {"Si1–H2": 1.72, "Si1–H4": 1.48, "Si1–Si5": 2.39, "Si5–H6": 1.5, "Si5–H7": 1.49, "Si5–Si8": 2.37, "Si8–H9": 1.5, "Si8–H10": 1.5, "Si8–H11": 1.5}, "bader_charge_e": -0.72, "bader_charges_e": {"Si1": 1.06, "Si5": 1.27, "Si8": 1.79}, "work_function_eV": {"the_layer_alone": 3.07, "with_it": 3.44}, "wavenumbers_cm-1": "445i 49 74 96 135 147 153 219 308 371 383 426 468 483 540 595 646 656 716 789 856 912 920 923 1088 1484 1640 2118 2120 2126 2129 2201 2277", "to_the_nearest_spectators_Å": ["H4–H(l) 1.85", "H6–H(l) 2.01", "H3–H(l) 2.03"], "structure_Å": "Si1 0.00 0.00 0.25; H2 0.81 -1.51 0.24; H3 -0.62 1.87 -0.35; H4 -1.21 -0.52 0.92; Si5 1.15 0.59 2.25; H6 2.24 -0.41 2.51; H7 1.81 1.92 2.37; Si8 -0.22 0.44 4.17; H9 0.30 1.28 5.29; H10 -0.31 -0.97 4.68; H11 -1.63 0.89 3.91; Ta(s) -0.42 1.18 -2.04; Ta(s) 0.98 -1.73 -1.63; Si(s) 2.06 0.68 -0.95; H(l) -2.63 0.46 1.59; H(l) 4.07 -1.19 2.19; H(l) -1.99 2.88 0.73"}}, "notes": ["In rev-vdW-DF2 the reactant's state has a rearranged layer and slab, which by themselves lie 0.90 eV below those against which the top is taken. The path wasn't joined to it, so no energy or rate is taken from that state.", "On the clean face's lowest proposed path DFT found no saddle, as it only falls towards the products, so there is no top to compare."], "doubts": ["Some of these results are doubtful; see the notes after them."], "notes_on_the_results": {"doubts": ["H*, with the layer, moves an atom of the slab by about 1.41 Å, so it doesn't simply lie on the face as that was cut.", "SiH3SiH2SiH2*, with the layer, moves an atom of the slab by about 1.56 Å, so it doesn't simply lie on the face as that was cut.", "In rev-vdW-DF2 1 of 4 starts of SiH3SiH2SiH2* on the clean face didn't stay as they were. The lowest of those became SiH3SiHSiH* + 2 H*, 0.05 eV above the given state, which may be short-lived.", "The top, with the layer, moves an atom of the slab by about 1.11 Å, so it doesn't simply lie on the face as that was cut."]}, "run_times": ["a search for a fragment's layers with the learned potential PET-MAD (197 atoms): 11,168 s on 16 vCPUs (AMD EPYC).", "anneals by molecular dynamics, and relaxations with a learned potential, and not DFT (147 atoms): 72 s on one shared H100.", "relaxations with a learned potential, and not DFT (147 atoms): 4 s on one shared H100.", "rev-vdW-DF2 relaxation of a slab in our DFT code, 5 runs (147 atoms): 308 to 703 s each on 16 vCPUs (AMD EPYC, Intel Xeon).", "rev-vdW-DF2 single point on a slab in our DFT code, with a search for lower electronic states, 4 runs (147 to 158 atoms): 39 to 538 s each on 16 vCPUs (AMD EPYC).", "a search for a fragment's poses with the learned potential PET-MAD (98 atoms): 548 s on 16 vCPUs (AMD EPYC).", "a search for a step's saddles with the learned potential PET-MAD, 2 runs (98 to 158 atoms): 1,458 to 2,873 s each on 16 vCPUs (AMD EPYC, Intel Xeon).", "a search for a fragment's poses among spectators with the learned potential PET-MAD (158 atoms): 4,449 s on 16 vCPUs (Intel Xeon).", "rev-vdW-DF2 search for a saddle and its ends in our DFT code, with the learned potential PET-MAD choosing the steps (158 atoms): 1,046 s on 16 vCPUs (AMD EPYC).", "r²SCAN+rVV10 single point on a slab in our DFT code, with a search for lower electronic states, 2 runs (147 to 158 atoms): 220 to 604 s each on 16 vCPUs (AMD EPYC, Intel Xeon).", "optB88-vdW single point on a slab in our DFT code, with a search for lower electronic states, 2 runs (147 to 158 atoms): 89 to 103 s each on 16 vCPUs (AMD EPYC).", "RPBE single point on a slab in our DFT code, with a search for lower electronic states, 2 runs (147 to 158 atoms): 68 to 148 s each on 16 vCPUs (AMD EPYC, Intel Xeon).", "rev-vdW-DF2 force constants of an adsorbate by finite differences in our DFT code, 2 runs (158 atoms): 642 to 932 s each on 16 vCPUs (AMD EPYC)."]}